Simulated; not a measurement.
{"formula": "Sm2Mo3O12", "space_group": "C2/c", "property": "band gap", "method": {"name": "HSE06, without phonons or spin–orbit coupling", "program": "our DFT code", "known_error": "In our tests on 35 oxides of early transition metals to which it gave over 4 eV, HSE06's gap was always wider than the measured one, mostly an edge of absorption, by 1.0 eV on average."}, "notes": ["HSE06's band edges were sought on its k-mesh, at points where the ground state's bands lie at or near their edges, and where its own levels pointed to a narrower gap. So a place that symmetry doesn't fix is usually taken from those bands, and is only rough.", "Real 4f levels can lie within the gap, and absorb light below it.", "Coordinates of k are in the reciprocal axes of the conventional cell.", "The remaining notes are on the crystal's structure and ground state.", "Sm is calculated as trivalent, with its 4f electrons held in the core, so their moment and levels are left out. Its PAW file is pslibrary's, regenerated with an added f projector that was set by agreement with VASP.", "Sm's empty 4f level may really lie below the conduction band, and narrow the gap."], "caution": "The crystal's structure or ground state is in some doubt; see the notes after the results.", "values": {"band_gap_eV": 4.77, "gap_type": "indirect", "valence_top_at": "near k = (0.49, 0, −0.19)", "conduction_bottom_at": "Γ", "least_direct_gap_eV": 4.81, "least_direct_gap_at": "Γ"}, "structure": {"cell": {"a": 7.562, "b": 11.47, "c": 11.587, "beta": 108.93}, "sites": [["Sm", "8f", 0.1665, 0.1233, 0.0911], ["Mo", "4e", 0, 0.8709, 0.25], ["Mo", "8f", 0.1498, 0.3874, 0.5631], ["O", "8f", 0.0434, 0.4622, 0.9102], ["O", "8f", 0.0536, 0.2835, 0.4507], ["O", "8f", 0.1257, 0.2078, 0.8872], ["O", "8f", 0.1425, 0.0439, 0.4565], ["O", "8f", 0.167, 0.0408, 0.7193], ["O", "8f", 0.2415, 0.3123, 0.7026]], "relaxed_in": "r²SCAN", "starting_structure": "a calculated one from the Materials Project"}, "ground_state": {"method": "r²SCAN", "program": "our DFT code", "energy_above_hull_meV_per_atom": 0, "band_gap_eV": 3.71, "magnetic_order_without_4f_moments": "none"}, "notes_on_the_results": {"notes": ["The remaining notes are on the crystal's structure and ground state.", "Learned potentials relaxed some other structures of this formula and put them higher, and DFT didn't calculate them, so one may still be lower."]}, "run_times": {"this_property": ["Our DFT code, HSE06 single point with band energies (34 atoms, 12 k-points, bands at 6 k-points): 9.2 min on 16 vCPUs (Intel Xeon)."]}}